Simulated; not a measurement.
{"formula": "Li3Fe2HP4O14", "space_group": "P-1", "property": "orbital make-up of the electronic states", "method": {"name": "r²SCAN+U (U = 2.5 eV on Fe), with Löwdin's projections of the states", "program": "our DFT code", "known_error": "In our tests on eleven compounds of Cr to Ni, VASP's U, which acts on other orbitals than our DFT code's, gave the d states 1 to 9 points more of the valence edge, in one made the lowest empty state another band's, and moved the d states' centre up by up to 0.4 eV and the anion's p down by up to 0.6 in the five where those were compared, while another choice of orbitals often changes a share by 10 to 60% of itself."}, "notes": ["Our DFT code projects the states on free atoms' orbitals, made orthogonal by Löwdin's method, and our own script averages over energy, so counts and shares are approximate.", "A shell's centre is the mean energy of the middle 80% of its filled states, over all its element's atoms, and its marks are the means around their 10% and 90% points. Its count includes its share of the bonds, so a formally empty shell has one too.", "Energies are from the valence-band top, and states are counted down to −12 eV. A shell may have gaps between its marks, so its centre is a mean and needn't be a level. Weight in a distant band can pull a mark far out, and the centre too.", "The U lowers the filled states of the shell that it acts on and raises the empty ones, so these figures depend on its size.", "The shares of the highest filled and the lowest empty state are means over any states that are degenerate with them. Those within 0.3 eV can differ, since a flatter band nearby can outweigh that state.", "The rest of the states lies in shells that aren't named, such as most elements' outer s, or in no orbital, as between the atoms. Most metals' empty p shells aren't projected on, so their neighbours' counts and shares take in part of that weight.", "The remaining notes are on the crystal's structure and ground state.", "In our tests on oxides, the gap in r²SCAN with a U missed measured ones by 0.5 eV on average, and was about as often too wide as too narrow.", "r²SCAN+U can choose the wrong magnetic order, or give one to a crystal that really has none."], "caution": "Some of these results are doubtful; see the notes after them.", "values": {"filled_shells": {"Fe 3d": {"electrons_per_atom": 6.2, "centre_eV": -3.21, "lower_mark_eV": -6.1, "upper_mark_eV": -0.3}, "H 1s": {"electrons_per_atom": 0.4, "centre_eV": -8.86, "lower_mark_eV": -11.1, "upper_mark_eV": -6.2}, "P 3p": {"electrons_per_atom": 1.1, "centre_eV": -6.58, "lower_mark_eV": -9.7, "upper_mark_eV": -3.6}, "O 2p": {"electrons_per_atom": 5.1, "centre_eV": -4.35, "lower_mark_eV": -8.0, "upper_mark_eV": -2.0}}, "shares_within_0.3_eV_of_the_valence_band_top_percent": {"Fe 3d": 90, "O 2p": 9, "the rest": 1}, "shares_within_0.3_eV_of_the_conduction_band_bottom_percent": {"Fe 3d": 89, "O 2p": 4, "P 3p": 1, "the rest": 6}, "shares_of_the_highest_filled_state_percent": {"Fe 3d": 88, "O 2p": 11, "the rest": 1}, "shares_of_the_lowest_empty_state_percent": {"Fe 3d": 63, "O 2p": 4, "P 3p": 1, "the rest": 32}}, "structure": {"cell": {"a": 4.949, "b": 4.895, "c": 12.68, "alpha": 84.66, "beta": 86.17, "gamma": 63.29}, "sites": [["Li", "1a", 0, 0, 0], ["Li", "2i", 0.2928, 0.1996, 0.428], ["Fe", "2i", -0.0138, 0.0797, 0.7493], ["H", "1c", 0, 0.5, 0], ["P", "2i", 0.3467, 0.4559, 0.6472], ["P", "2i", 0.3685, 0.3984, 0.8734], ["O", "2i", 0.0783, 0.7755, 0.6352], ["O", "2i", 0.2042, 0.2911, 0.9602], ["O", "2i", 0.2915, 0.7831, 0.123], ["O", "2i", 0.2544, 0.7407, 0.8638], ["O", "2i", 0.2789, 0.3074, 0.7626], ["O", "2i", 0.3547, 0.5324, 0.3415], ["O", "2i", 0.3548, 0.2327, 0.5721]], "relaxed_in": "r²SCAN+U (U = 2.5 eV on Fe)", "starting_structure": "a calculated one from the Materials Project"}, "ground_state": {"method": "r²SCAN+U", "program": "our DFT code", "energy_above_hull_meV_per_atom": 37, "magnetic_order": "antiferromagnetic"}, "notes_on_the_results": {"notes": ["What a shell has below the lowest energy that is counted, as in the 2s bands of N, O and F, is left out, so its count can be short. That limit may run through a band here, so the marks and centres of H 1s may depend on it.", "The remaining notes are on the crystal's structure and ground state.", "The electrons with a U may settle in several states, and this is the lowest that a search found in this cell."]}, "run_times": {"this_property": ["Our DFT code, r²SCAN+U single point with density of states (48 atoms, 45 k-points, 420-point k-mesh for the density of states, spin-polarised): 6.6 min on 16 vCPUs (Intel Xeon)."]}}